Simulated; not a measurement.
{"formula": "NiB4O7", "space_group": "Cmcm", "property": "electronic permittivity and Born charges", "method": {"name": "HSE06 perturbation theory, with the ions held, on the structure from r²SCAN+U (U = 2.4 eV on Ni), in its magnetic order and averaged over that order's domains", "program": "dft", "known_error": "In our tests of HSE06 on 15 magnetic insulators, beside four in which it gave no value or didn't finish, the electronic permittivity was typically 6% from the measured one, and no crystal's mean error was much over 10%, except in two compounds of Eu, whose values were 20 and 51% too high."}, "notes": ["The indices and the reflectance, at normal incidence, hold well below the gap and above the vibrations, and the polarisability is by Clausius and Mossotti's relation. A single permittivity is a mean over directions, and the single index and the reflectance follow from the mean electronic permittivity. The principal indices are listed lowest first, and the birefringence is their spread.", "Tensors have x along a and y in the plane of a and b, and a Born tensor is that of the atom at its site's listed position, with a row for each direction of the field. An element's sites are numbered in the structure's order.", "The structure's stability wasn't tested in HSE06.", "The remaining notes are on the crystal's structure and ground state.", "In our tests on oxides of divalent Mn or Ni, the gap in r²SCAN with a U was mostly too narrow, by up to 1.8 eV.", "r²SCAN+U can choose the wrong magnetic order, or give one to a crystal that really has none."], "caution": "The crystal's structure or ground state is in some doubt; see the notes after the results.", "structure": {"cell": {"a": 10.855, "b": 6.361, "c": 5.181}, "sites": [["Ni", "4c", 0, 0.2431, 0.25], ["B", "8e", 0.2017, 0, 0], ["B", "8g", 0.1159, 0.6847, 0.25], ["O", "4c", 0, 0.5675, 0.25], ["O", "8g", 0.2221, 0.5227, 0.25], ["O", "16h", 0.1266, 0.1859, 0.5229]], "relaxed_in": "r²SCAN+U (U = 2.4 eV on Ni)", "starting_structure": "a calculated one from the Materials Project"}, "values": {"electronic_permittivity": 3.17, "refractive_index": 1.78, "principal_refractive_indices": [1.765, 1.775, 1.801], "birefringence": 0.036, "reflectance_below_the_gap": 0.079, "electronic_polarisability_Å3_per_formula_unit": 8.96, "electronic_permittivity_tensor": [[3.15, 0, 0], [0, 3.12, 0], [0, 0, 3.25]], "born_charges_e": [{"site": "Ni", "mean": 2.17, "tensor": [[2.26, 0, 0], [0, 1.87, 0], [0, 0, 2.37]]}, {"site": "B1", "mean": 2.55, "tensor": [[2.28, 0, 0], [0, 2.72, 0.13], [0, -0.04, 2.64]]}, {"site": "B2", "mean": 2.55, "tensor": [[2.65, -0.1, 0], [0.06, 2.52, 0], [0, 0, 2.48]]}, {"site": "O1", "mean": -1.74, "tensor": [[-2.3, 0, 0], [0, -1.79, 0], [0, 0, -1.13]]}, {"site": "O2", "mean": -1.8, "tensor": [[-1.89, 0.56, 0], [0.5, -1.42, 0], [0, 0, -2.1]]}, {"site": "O3", "mean": -1.75, "tensor": [[-1.51, 0.41, -0.11], [0.48, -1.93, -0.35], [-0.04, -0.44, -1.82]]}]}, "ground_state": {"method": "r²SCAN+U", "program": "dft", "energy_above_hull_meV_per_atom": 5, "magnetic_order": "antiferromagnetic"}, "notes_on_the_results": {"notes": ["The remaining notes are on the crystal's structure and ground state.", "The crystal lies 5 meV per atom above another structure of this formula, one from OQMD in space group P6_522."]}, "run_times": {"this_property": ["HSE06 single point (48 atoms, 12 k-points, spin-polarised): 47 s on 16 vCPUs (AMD EPYC).", "HSE06 DFPT permittivity and Born charges with their ground state (48 atoms, 12 k-points, spin-polarised): 21 min on 32 vCPUs (AMD EPYC).", "Together these used 11 vCPU-hours."]}}